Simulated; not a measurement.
{"formula": "CaPdIn", "space_group": "Pnma", "property": "surface energy and work function", "of": {"face": "(0 0 1)", "termination": "In, with Pd at 0.54 Å beneath it as cut"}, "method": {"name": "r²SCAN on a slab", "program": "dft", "known_error": "In our r²SCAN tests, work functions were 0.2 eV too low on average and up to 0.7 (37 faces of 16 crystals), and five elements' mean surface energies within 21% of measurement; compounds' are untested."}, "notes": ["The surface stress is rough: in our test on one face of a metal, it went from 0.8 to 1.9 N/m with the mesh and the thickness.", "The slab is bare and stoichiometric. A learned potential (PET-OMat) chose its cut and starting positions, from which r²SCAN relaxed it. A reconstruction may have been missed, and no other thickness was tried."], "values": {"surface_energy_J_per_m2": 1.12, "work_function_eV": 3.84, "tensile_surface_stress_averaged_over_directions_N_per_m": 0.5, "outer_atoms_move_out_from_slab_middle_A": {"In": -0.08}}, "structure": {"cell": {"a": 7.318, "b": 4.395, "c": 8.444}, "sites": [["Ca", "4c", 0.0323, 0.25, 0.1786], ["Pd", "4c", 0.2697, 0.25, 0.8736], ["In", "4c", 0.1469, 0.25, 0.5623]], "relaxed_in": "r²SCAN", "starting_structure": "a calculated one from the Materials Project", "slab": {"atoms": 24, "thickness_A": 16.9, "surface_cell": {"a": 4.39, "b": 7.32, "gamma": 90.0}}}, "ground_state": {"method": "r²SCAN", "program": "dft", "energy_above_hull_meV_per_atom": 0, "magnetic_order": "none"}, "notes_on_the_results": {"notes": ["The cut breaks 12.4 Ca–In (3.35 to 3.48 Å), 12.4 Pd–In (2.78 Å), 6.2 Ca–Ca (3.76 Å), 6.2 Ca–Pd (3.11 Å) and 6.2 In–In (3.25 Å) bonds per nm², for the two new faces together.", "Another cut of this face gives 1.04 J/m²."]}, "run_times": {"this_property": ["The learned potential PET-OMat, first guess at the structure, which DFT may not use (12 atoms): 7 s on 4 vCPUs (AMD EPYC).", "The learned potential PET-OMat, screening and relaxations of candidate slabs, 3 runs (at most 112 atoms): from 36 s (1 face) to 2.5 min (13 faces) on 16 vCPUs, summing to 3.8 min.", "r²SCAN relaxation in a fixed cell, 4 runs (24 atoms, cell with vacuum, 4 steps): from 25 s to 43 s (both of those: 45 k-points) on 16 vCPUs (AMD EPYC), summing to 2.3 min.", "r²SCAN single point, 7 runs: from 20 s (12 atoms, 819 k-points) to 71 s (24 atoms, 104 k-points, cell with vacuum) on 16 vCPUs (AMD EPYC), summing to 4.3 min.", "Together these used 2.8 vCPU-hours.", "These runs were for 4 cuts of its faces together."]}}